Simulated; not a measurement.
{"property": "formation energy and charge levels of a defect in a 2D semiconductor or insulator", "host": "monolayer GaTe (GaSe type)", "formula": "GaTe", "defect": "an interstitial of Ga inside the layer", "symbol": "Ga_i", "series": ["Interstitials in monolayer GaTe, with what is put in changing", "Monolayers with Ga as an interstitial, with the host changing"], "method": "Plane-wave PAW DFT in our DFT code, on a free-standing monolayer that repeats only in its plane, with no symmetry and no vibrations. r²SCAN+rVV10 made 94 rough relaxations in a cell of 36 sites at one k-point, from different sites, remade bonds, random moves and net spins, and from the lowest neutral shapes among 120 relaxations in the learned potential PET-MAD and in another. r²SCAN+rVV10 relaxed the lowest few at each charge in the main cell of 144 sites at Γ, and HSE06, which has no dispersion here, relaxed the lowest few of those, and each charge's shape at the next. r²SCAN+rVV10 also tried HSE06's lowest. rev-vdW-DF2 relaxed only r²SCAN+rVV10's lowest, or failing that HSE06's. Each of these three functionals has its own lattice, which is held. Forces were brought under 0.025 eV/Å. The charges from −2 to +2 were tried. The screened hybrid is a single point on HSE06's structure. It is r²SCAN with a share of exact exchange that follows the sheet's calculated screening, from 11% at short range to 100% at long range. Spin–orbit coupling is only in the values that name it, which are single points with any moment along the normal. Each listed charge's lowest state in the main cell was tested by our DFT code's search for lower electronic states. A charged cell is corrected to a lone defect by our own form of the dielectric-slab correction (after Komsa and others, Phys. Rev. X 4, 031044), with r²SCAN+rVV10's static polarisabilities and the far atoms' potentials.", "lab_check_and_known_error": "This kind missed its lab check for levels, sites and ionisation energies, and passed it for the type of doping. The levels were measured by tunnelling in Mo and W dichalcogenides on substrates, while these sheets are free, and are themselves uncertain by 0.1 to 0.35 eV. With spin–orbit shifts added, HSE06's one-electron levels missed 21 measured depths by 0.30 eV on average (14% of the gap, against a mark of 10%), mostly by being shallower, and ordered 87% of clearly different pairs rightly. Its charge transition levels missed 12 by 0.29 eV (15%), the screened hybrid's by 0.27 (14%), and both ordered only 55% rightly. HSE06 had the measured type of doping in 24 of 26 cases, and the site, shape or spin in 10 of 14, some of them measured on thicker crystals, and two hosts' ionisation energies missed by 3% on average. Before doubtful measurements were set aside those were 25 of 29, 10 of 15 and, for three hosts, 6%. No formation energy was checked against a measurement. In r²SCAN+rVV10, and mostly in Mo and W dichalcogenides, a cell about twice as large moved formation energies and levels by 0.02 eV on average (under 1% of the mean energy or gap), though a shallow carrier's can move by 0.2. In that functional VASP repeated 49 formation energies to 0.02 eV on average (0.7% of their mean size), and 99 levels to under 0.01 eV (0.3% of the gap). In 59 cases from across this kind, a search with three times the starts found an HSE06 state that was over 0.1 eV lower (4% of a typical gap) at 10 of 195 charges, by up to 0.85 eV, though at none in a Mo or W dichalcogenide.", "definitions": "A defect counts as named while its guests stay near their sites and no other atom leaves its own by most of a bond. Other defects of the same atoms, such as swaps, weren't searched in full. Charge transition levels are thermodynamic, between the lowest shapes and spins found at each charge, and include the weakly screened energy of charging a sheet in vacuum. Of the band gaps, only the screened hybrid's and G₀W₀'s have that energy too, so a level just beyond another method's edge (a negative depth) can be inside a free sheet's gap. The screened hybrid's depths can be a few tenths of an eV too large, as its gap is mostly wider than G₀W₀'s and lacks spin–orbit coupling. A substrate or a dielectric would narrow the gap, and make donors and acceptors shallower. A carrier spreads over the cell if its mean weight on the outer half of the atoms is over 60% of that on all. A charge that is only such a carrier isn't counted, and a method that doesn't hold a charge has no value for its levels. A defect that is positive at mid-gap acts as a donor, and one that is negative as an acceptor, while a neutral one may still be a deep trap. There two charges are given where a level lies within 0.1 eV, and a neutral defect's spread carrier counts as given up. The screening length is 2π times the in-plane polarisability. One-electron levels are Kohn–Sham eigenvalues above that method's valence band, aligned by the far atoms with no charge correction. They're among the ten bands on either side of the last filled one, less those that spread over the cell. Without spin or spin–orbit coupling each holds two electrons. HSE06's solid reservoirs have r²SCAN+rVV10's cells, which are scaled to its own minimum unless they hold layers, chains or molecules. In a limit that is rich in one of the host's elements, the monolayer sets the other's, and no further compound is considered. A method in which the monolayer is unstable against its elements has no such limits. Heights count from the bent sheet, and nearest atoms are in Å from the defect's middle, with z along the normal. Moments are Hirshfeld's. A small v is a vacancy.", "notes": ["In HSE06 and r²SCAN+rVV10 neutral Ga_i is metastable, since the same atoms are lower as another defect, which is described at the end. No barrier between them was calculated, and no other neutral value is of that form.", "At the charge +2, r²SCAN+rVV10 didn't hold a further hole at the defect.", "At the charge -2, r²SCAN+rVV10 didn't hold a further electron at the defect."], "host_values": {"lattice_constants_Å": {"HSE06": [4.091], "r²SCAN+rVV10": [4.064], "rev-vdW-DF2": [4.107]}, "bonds_in_HSE06_Å": {"Ga–Ga": [2.45], "Ga–Te": [2.67]}, "band_gap_eV": {"HSE06": 2.17, "screened hybrid": 2.83, "r²SCAN+rVV10": 1.85, "rev-vdW-DF2": 1.45, "r²SCAN+rVV10 with spin–orbit coupling": 1.71, "G₀W₀ from r²SCAN, on HSE06's structure": 2.87}, "valence_band_from_the_vacuum_eV": {"HSE06": -5.73, "screened hybrid": -6.09, "r²SCAN+rVV10": -5.54, "rev-vdW-DF2": -5.5, "r²SCAN+rVV10 with spin–orbit coupling": -5.41}, "static_screening_length_in_r²SCAN+rVV10_Å": 44.5, "carriers_trapped_by_the_perfect_sheet": {"about": "In the same cells and methods, the sheet with no defect was searched for a pair of holes or of electrons that traps itself, from joined atoms and broken bonds, and in HSE06 for a single carrier, from a few distortions. A positive depth means that they are lower trapped than in the band, and a negative one that the state is metastable. No barrier to trapping was calculated, and none of this was checked against a measurement.", "states": [{"carriers": "a hole", "structure_in_HSE06": "No bond is made or broken. The largest moment is 0.07 μB, on Te.", "transition": "(+1/0)", "above_the_valence_band_eV": {"HSE06": -0.29, "screened hybrid": 0.07}}]}, "formation_energy_eV_per_formula_unit": {"HSE06": -0.93, "r²SCAN+rVV10": -0.72, "rev-vdW-DF2": -0.58}}, "formation_energy_when_neutral_eV": {"caution": "Some of these results are doubtful; see the notes after them.", "from solid Ga (Cmce)": {"HSE06": 2.05, "r²SCAN+rVV10": 2.09, "rev-vdW-DF2": 1.7}, "Ga-rich": {"HSE06": 2.05, "r²SCAN+rVV10": 2.09, "rev-vdW-DF2": 1.7}, "Te-rich": {"HSE06": 2.99, "r²SCAN+rVV10": 2.81, "rev-vdW-DF2": 2.28}, "notes_on_the_results": {"caution": ["At the charge 0 the same atoms were 0.2 eV lower as another defect, in HSE06, which isn't counted."]}}, "energy_released_as_the_free_neutral_atom_joins_the_sheet_eV": {"HSE06": 0.59, "r²SCAN+rVV10": 0.94, "rev-vdW-DF2": 0.97}, "charge_with_the_Fermi_level_at_mid_gap": {"HSE06": "+1", "screened hybrid": "+1", "r²SCAN+rVV10": "+1", "rev-vdW-DF2": "+1"}, "charges_stable_within_the_gap": {"HSE06": [1, -1], "screened hybrid": [1, 0, -1]}, "charge_transition_levels": [{"transition": "(+1/0)", "caution": "Some of these results are doubtful; see the notes after them.", "from_the_vacuum_eV": {"HSE06": -4.28, "screened hybrid": -4.36, "r²SCAN+rVV10": -4.33, "rev-vdW-DF2": -4.44, "r²SCAN+rVV10 with spin–orbit coupling": -4.33}, "above_the_valence_band_eV": {"HSE06": 1.45, "screened hybrid": 1.73, "r²SCAN+rVV10": 1.21, "rev-vdW-DF2": 1.06, "r²SCAN+rVV10 with spin–orbit coupling": 1.08}, "below_the_conduction_band_eV": {"HSE06": 0.72, "screened hybrid": 1.11, "r²SCAN+rVV10": 0.64, "rev-vdW-DF2": 0.39, "r²SCAN+rVV10 with spin–orbit coupling": 0.63}, "notes_on_the_results": {"caution": ["At the charge 0 the same atoms were 0.2 eV lower as another defect, in HSE06, which isn't counted. In HSE06 the charge 0 is never the lowest (negative U)."]}}, {"transition": "(0/-1)", "caution": "Some of these results are doubtful; see the notes after them.", "from_the_vacuum_eV": {"HSE06": -4.34, "screened hybrid": -4.35, "r²SCAN+rVV10": -4.32, "rev-vdW-DF2": -4.51, "r²SCAN+rVV10 with spin–orbit coupling": -4.32}, "above_the_valence_band_eV": {"HSE06": 1.39, "screened hybrid": 1.74, "r²SCAN+rVV10": 1.21, "rev-vdW-DF2": 0.99, "r²SCAN+rVV10 with spin–orbit coupling": 1.09}, "below_the_conduction_band_eV": {"HSE06": 0.78, "screened hybrid": 1.09, "r²SCAN+rVV10": 0.63, "rev-vdW-DF2": 0.46, "r²SCAN+rVV10 with spin–orbit coupling": 0.62}, "notes_on_the_results": {"caution": ["At the charge 0 the same atoms were 0.2 eV lower as another defect, in HSE06, which isn't counted. In HSE06 the charge 0 is never the lowest (negative U)."]}}, {"transition": "(+1/-1)", "from_the_vacuum_eV": {"HSE06": -4.31, "screened hybrid": -4.35, "r²SCAN+rVV10": -4.33, "rev-vdW-DF2": -4.47, "r²SCAN+rVV10 with spin–orbit coupling": -4.33}, "above_the_valence_band_eV": {"HSE06": 1.42, "screened hybrid": 1.73, "r²SCAN+rVV10": 1.21, "rev-vdW-DF2": 1.02, "r²SCAN+rVV10 with spin–orbit coupling": 1.08}, "below_the_conduction_band_eV": {"HSE06": 0.75, "screened hybrid": 1.1, "r²SCAN+rVV10": 0.64, "rev-vdW-DF2": 0.43, "r²SCAN+rVV10 with spin–orbit coupling": 0.63}}], "agreement_of_the_methods": "HSE06, r²SCAN+rVV10 and rev-vdW-DF2 agree on the sign of the formation energy from the elements, and span 0.39 eV, or 19% of the largest. HSE06, screened hybrid, r²SCAN+rVV10 and rev-vdW-DF2 agree on its charge at mid-gap. From the vacuum, the 4 functionals' (+1/0) levels span 0.16 eV, or 7% of HSE06's gap. From the vacuum, the 4 functionals' (0/-1) levels span 0.19 eV, or 9% of HSE06's gap. From the vacuum, the 4 functionals' (+1/-1) levels span 0.16 eV, or 7% of HSE06's gap.", "states": [{"charge": 1, "method": "HSE06", "net_spin_μB": 0, "structure": "One Ga lies in the sheet's middle plane, in a hollow, with 6 Ga at 2.81 Å.", "Bader_charges_e": ["Ga +0.38"], "one_electron_levels_in_the_gap_eV": {"HSE06": [], "r²SCAN+rVV10 with spin–orbit coupling": []}, "charge_correction_eV": 0.66, "nearest_atoms": ["Ga 0.00 0.00 0.00", "Ga 2.17 -1.25 1.26", "Ga 2.17 -1.25 -1.26", "Ga -2.18 -1.25 1.26", "Ga -0.01 2.51 1.26", "Ga -2.18 -1.25 -1.26", "Ga -0.01 2.51 -1.26", "Te 0.00 -2.37 2.43", "Te 2.05 1.19 2.43", "Te 0.00 -2.37 -2.43", "Te 2.05 1.19 -2.43", "Te -2.06 1.19 2.43", "Te -2.06 1.19 -2.43"]}, {"charge": 0, "method": "HSE06", "net_spin_μB": 1, "structure": "One Ga lies 0.46 Å inwards and 1.35 Å sideways from a site of Ga, with 2 Ga at 2.54 and 2.89 Å and 2 Te at 2.68 and 2.77 Å. From it, that site's other neighbours are 1 Te at 4.12 Å. One Ga lies 0.47 Å from the sheet's middle plane, in a hollow, with 3 Ga at 2.68 and 2.88 (×2) Å and 2 Te at 2.79 and 3.07 Å.", "largest_moments_μB": ["Ga 0.26", "Ga 0.09", "Ga 0.06", "Te 0.06"], "Bader_charges_e": ["Ga +0.33", "Ga +0.29"], "one_electron_levels_in_the_gap_eV": {"HSE06": ["0.73: up, filled, 62% on Ga, 38% on Te", "0.06: down, filled, 57% on Te, 43% on Ga", "1.44: down, empty, 62% on Ga, 38% on Te"], "r²SCAN+rVV10 with spin–orbit coupling": ["0.50: filled", "1.00: empty"]}, "nearest_atoms": ["Ga -1.37 0.13 0.74", "Ga 1.50 0.30 0.45", "Ga -0.23 -0.37 -1.48", "Te -0.16 1.95 2.44", "Te -2.27 -1.64 2.54", "Te 1.96 -1.59 2.46", "Ga 4.12 -0.50 1.33", "Ga 1.93 3.16 1.20", "Ga 3.98 -0.40 -1.15", "Ga -4.31 -0.46 1.27", "Ga -2.22 3.16 1.20", "Ga 1.92 3.11 -1.26", "Ga -4.22 -0.43 -1.20", "Te 1.95 -1.63 -2.46", "Te 3.97 1.94 2.48", "Ga -2.19 3.11 -1.25", "Te -4.25 1.94 2.46", "Te -0.14 2.03 -2.61", "Te -2.28 -1.66 -2.59", "Ga -2.19 -3.94 1.21", "Ga 1.94 -3.94 1.24"], "next_states_found": [{"higher_by_eV": {"HSE06": 0.22}, "net_spin_μB": 1, "structure": "One Ga lies 0.10 Å from the sheet's middle plane, with 6 Ga at 2.59, 2.85 (×3) and 2.92 (×2) Å."}, {"higher_by_eV": {"HSE06": 0.28}, "net_spin_μB": 1, "structure": "One Ga lies in the sheet's middle plane, in a hollow, with 6 Ga at 2.73 (×2) and 2.87 (×4) Å."}]}, {"charge": -1, "method": "HSE06", "net_spin_μB": 0, "structure": "One Ga lies 0.51 Å from the sheet's middle plane, with 1 Ga at 2.58 Å and 2 Te at 2.81 and 2.93 Å. One Ga lies 0.52 Å from the sheet's middle plane, with 1 Ga at 2.58 Å and 2 Te at 2.81 and 2.94 Å. A site of Ga is empty, and around it Ga–Te is 4.54 and 4.58 (×2) Å, against 4.39 Å in the perfect sheet and Te–Te is 4.08 (×2) and 4.19 Å, against 4.09 Å in the perfect sheet.", "Bader_charges_e": ["Ga +0.27", "Ga +0.26"], "one_electron_levels_in_the_gap_eV": {"HSE06": ["0.17: filled, 60% on Te, 40% on Ga", "0.90: filled, 61% on Ga, 39% on Te"], "r²SCAN+rVV10 with spin–orbit coupling": ["0.09 (×2): filled", "0.69 (×2): filled"]}, "charge_correction_eV": 0.65, "nearest_atoms": ["Ga -1.52 0.24 0.48", "Ga 1.52 0.24 0.49", "Ga 0.00 -0.53 -1.45", "Te 0.00 1.85 2.41", "Te -2.09 -1.65 2.47", "Te 2.09 -1.66 2.47", "Ga 4.22 -0.56 1.31", "Ga -4.22 -0.56 1.31", "Ga -2.07 3.08 1.20", "Ga 2.06 3.08 1.20", "Ga -4.06 -0.47 -1.16", "Ga 4.06 -0.47 -1.16", "Ga 2.04 3.00 -1.25", "Ga -2.04 3.00 -1.25", "Te 4.12 1.88 2.46", "Te -4.12 1.88 2.46", "Te -2.15 -1.71 -2.58", "Te 2.15 -1.71 -2.58", "Te 0.00 1.93 -2.61", "Ga 2.06 -3.96 1.21", "Ga -2.07 -3.96 1.21"]}], "lowest_neutral_shapes_of_the_search": [{"method": "r²SCAN+rVV10, roughly, in the small cell", "above_the_lowest_eV": 0.0, "net_spin_μB": 1, "structure": "One Ga lies 0.47 Å inwards and 1.34 Å sideways from a site of Ga, with 3 Ga at 2.53, 2.85 and 2.89 Å and 2 Te at 2.67 and 2.77 Å. From it, that site's other neighbours are 1 Te at 4.13 Å. One Ga lies 0.51 Å from the sheet's middle plane, in a hollow, with 3 Ga at 2.61, 2.80 and 2.85 Å and 2 Te at 2.77 and 2.98 Å."}, {"method": "r²SCAN+rVV10, roughly, in the small cell", "above_the_lowest_eV": 0.07, "net_spin_μB": 1, "structure": "One Ga lies 0.08 Å from the sheet's middle plane, in a hollow, with 6 Ga at 2.60, 2.80 (×2), 2.83 (×2) and 2.84 Å."}, {"method": "r²SCAN+rVV10, roughly, in the small cell", "above_the_lowest_eV": 0.47, "net_spin_μB": 1, "structure": "One Ga lies in the sheet's middle plane, bridging two atoms, with 2 Ga at 2.37 Å. Of the host's atoms, these have drawn apart: Ga–Ga from 2.43 to 4.24 Å."}, {"method": "r²SCAN+rVV10, roughly, in the small cell", "above_the_lowest_eV": 0.49, "net_spin_μB": 1, "structure": "One Ga lies 0.26 Å from the sheet's middle plane, bridging two atoms, with 2 Ga at 2.38 Å and 1 Te at 2.92 Å. Of the host's atoms, these have drawn apart: Ga–Ga from 2.43 to 3.88 Å."}], "the_same_neutral_atoms_as_another_defect": {"lower_by_eV": {"HSE06": 0.2, "r²SCAN+rVV10": 0.1}, "method": "HSE06", "net_spin_μB": 1, "structure": "One Ga lies 2.08 Å beyond the sheet's outer plane of atoms, bridging two atoms, with 2 Te at 3.02 Å."}, "run_times": ["r²SCAN+rVV10 single point in our DFT code (36 atoms): 15 s on 4 vCPUs (AMD EPYC).", "r²SCAN+rVV10 rough relaxations of the search, up to eight in turn, in our DFT code, 17 runs (37 atoms): 73 to 3,083 s each on 4 vCPUs (AMD EPYC, Intel Xeon).", "relaxations with a learned potential, and not DFT (37 atoms): 15 s on one shared H100.", "relaxations with the learned potential PET-MAD, and not DFT (37 atoms): 118 s on 16 vCPUs (AMD EPYC).", "r²SCAN+rVV10 single point in our DFT code, 5 runs (144 to 145 atoms): 76 to 257 s each on 16 vCPUs (AMD EPYC, Intel Xeon).", "r²SCAN+rVV10 relaxation in our DFT code, 11 runs (145 atoms): 87 to 629 s each on 16 vCPUs (AMD EPYC, Intel Xeon).", "r²SCAN+rVV10 relaxation in our DFT code, in which at least one calculation stopped for want of memory, 2 runs (145 atoms): 309 to 362 s each on 16 vCPUs (AMD EPYC, Intel Xeon).", "r²SCAN+rVV10 relaxation in our DFT code, 2 runs (145 atoms): 16 to 19 s each on one H200.", "HSE06 single point in our DFT code (144 atoms): 19 s on one H200.", "HSE06 relaxation in our DFT code, 9 runs (145 atoms): 13 to 34 s each on one H200.", "r²SCAN+rVV10 search for a lower electronic state in our DFT code, 4 runs (145 atoms): 300 to 389 s each on 16 vCPUs (AMD EPYC, Intel Xeon).", "HSE06 search for a lower electronic state in our DFT code, 4 runs (145 atoms): 42 to 50 s each on one H200.", "screened hybrid single point in our DFT code (144 atoms): 62 s on one H200.", "screened hybrid single point with a search for a lower electronic state in our DFT code, 3 runs (145 atoms): 74 to 156 s each on one H200.", "rev-vdW-DF2 single point in our DFT code (144 atoms): 58 s on 16 vCPUs (AMD EPYC).", "rev-vdW-DF2 relaxation with a search for a lower electronic state in our DFT code, 3 runs (145 atoms): 133 to 433 s each on 16 vCPUs (Intel Xeon).", "r²SCAN+rVV10 spin–orbit single point in our DFT code (144 atoms): 23 s on one H200.", "r²SCAN+rVV10 spin–orbit single point with a search for a lower electronic state in our DFT code, 3 runs (145 atoms): 16 to 53 s each on one H200."]}